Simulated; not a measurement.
{"formula": "TlAuBr6", "space_group": "P-1", "property": "one free layer's structure and bands, and the energy to peel it off the crystal", "method": {"name": "r²SCAN+rVV10, with HSE06 for the gap that is marked so", "program": "dft", "known_error": "In our tests its exfoliation energies lay within the wide scatter of measurements for three crystals and 35% under the one measurement for a fourth, the gaps of 11 monolayers were on average a fifth narrower than tunnelling spectra give on a substrate (which itself narrows them), and the ionisation energies of three dichalcogenides were within 0.15 eV of the usual values on a substrate, so that with the narrow gaps their affinities came out 0.4 to 0.6 eV too large, while wide-gap BN's ionisation energy was 1.5 eV too small. Those tests were all without HSE06."}, "notes": ["Here k is in the reciprocal vectors of the layer's cell.", "The layer's other figures leave out spin–orbit coupling.", "The shortest contact between the crystal's layers is Br–Br.", "The layer was relaxed with about 14 Å of vacuum between its images, keeping its symmetry, and wasn't tested for distortions or unstable vibrations. Its cell is converged to about 0.3% by its stress, with any steps made between relaxations in fixed cells.", "The space group and the ground state are the bulk crystal's, as are the sizes of the errors in the later notes, though their warnings about the method hold for the layer too.", "The remaining notes are on the crystal's structure and ground state.", "In our tests on compounds of Rh, Ir, Pd, Pt or Au with oxygen or a halogen, the gap in r²SCAN+rVV10 was typically 30 to 50% narrower than HSE06's, which may itself be too wide."], "caution": "Some of these results are doubtful; see the notes after them.", "structure": {"free_layer": {"layer_group_in_its_standard_setting": "p-1", "cell": {"a": 5.995, "b": 7.128, "gamma": 98.25}, "columns": ["element", "x", "y", "height_Å"], "atoms": [["Tl", 0.0, 0.0, 0.0], ["Au", 0.5, 0.5, 0.0], ["Br", 0.1831, 0.0737, -2.238], ["Br", 0.6308, 0.7659, -1.478], ["Br", 0.784, 0.3278, -1.019], ["Br", 0.216, 0.6722, 1.019], ["Br", 0.3692, 0.2341, 1.478], ["Br", 0.8169, 0.9263, 2.238]], "relaxed_in": "r²SCAN+rVV10"}, "bulk_crystal": {"cell": {"a": 5.97, "b": 7.262, "c": 6.633, "alpha": 68.25, "beta": 72.52, "gamma": 81.96}, "sites": [["Tl", "1a", 0, 0, 0], ["Au", "1e", 0.5, 0.5, 0], ["Br", "2i", 0.0884, 0.7963, 0.3695], ["Br", "2i", 0.2632, 0.3807, 0.8298], ["Br", "2i", 0.4373, 0.8372, 0.7535]], "relaxed_in": "r²SCAN+rVV10", "starting_structure": "a calculated one from the Alexandria database"}}, "values": {"exfoliation_energy_meV_per_Å2": 13.4, "exfoliation_energy_meV_per_atom": 72, "layer_band_gap_eV": 1.48, "layer_gap_is_direct": false, "layer_least_direct_gap_eV": 1.68, "layer_valence_top_at": "k = (0.5, 0)", "layer_conduction_bottom_at": "k = (0, 0.5)", "layer_band_gap_hse06_eV": 2.24, "layer_band_gap_with_spin_orbit_eV": 1.47, "layer_ionisation_energy_eV": 7.15, "layer_electron_affinity_eV": 5.67, "layer_magnetic_order": "none", "layer_thickness_between_outermost_nuclei_Å": 4.48, "layer_strain_when_freed_percent": {"least": -1.9, "greatest": 0.4}, "layer_spacing_in_the_crystal_Å": 5.93, "shortest_contact_between_layers_Å": 3.25}, "ground_state": {"method": "r²SCAN+rVV10", "program": "dft", "energy_above_hull_meV_per_atom": 33, "magnetic_order": "none"}, "notes_on_the_results": {"notes": ["Where the edges lie is less sure than the gap, since other valleys may come close.", "In HSE06, by the DFT code, at the same positions and without spin–orbit coupling, the layer's gap is 2.24 eV, indirect by 0.24 eV. The crystal's gap in HSE06 is 2.00 eV.", "In the DFT code's r²SCAN+rVV10, the layer's gap is 1.47 eV with spin–orbit coupling and 1.48 eV without."]}, "run_times": {"this_property": ["r²SCAN+rVV10 single point, 12 runs (8 atoms): from 12 s to 25 s (both of those: 80 k-points) on 4 vCPUs (Intel Xeon), summing to 3.8 min.", "r²SCAN+rVV10 relaxation in a fixed cell, 9 runs (8 atoms, 16 k-points, cell with vacuum): from 9 s (5 steps) to 20 s (6 steps) on 16 vCPUs (Intel Xeon), summing to 1.9 min.", "r²SCAN+rVV10 single point with band energies, 4 runs (8 atoms, cell with vacuum): from 8 s (12 k-points, bands at 32 k-points) to 22 s (12 k-points, bands at 70 k-points) on 16 vCPUs (Intel Xeon), summing to 64 s.", "HSE06 single point with band energies (8 atoms, 12 k-points, bands at 2 k-points, cell with vacuum): 15 s on 32 vCPUs (Intel Xeon).", "HSE06 single point with band energies (8 atoms, 60 k-points, bands at 6 k-points): 16 s on 16 vCPUs (Intel Xeon).", "r²SCAN+rVV10+SOC single point with band energies (8 atoms, 12 k-points, bands at 13 k-points, cell with vacuum): 32 s on 16 vCPUs (Intel Xeon).", "Together these used 84 vCPU-minutes."]}}